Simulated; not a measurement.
{"film": "amorphous Sc₂O₃", "guest": "Be", "method": "Plane-wave PAW DFT in our DFT code, at Γ, in fixed periodic cells with one added atom of the guest. Many starts were proposed by a learned potential, and r²SCAN found every structure here, with a cutoff of 330 eV, coarse grids and a held total spin. Energies are single points at those structures, with a free spin and the program's search for lower electronic states, in r²SCAN, r²SCAN+rVV10 and PBEsol at 570 eV, and in HSE06 and DD-PBE0 at 510 eV. (The cutoffs are smooth, and the program's warnings quote their upper ends, 10% higher.) Another method may prefer another site, spin or path than r²SCAN's. DD-PBE0 is PBE0 with 1/ε∞ of exact exchange, here 0.23. A full shell with a wide gap was tested for a magnetic state only in r²SCAN. There is no spin–orbit coupling, and no thermal or zero-point term. A cell's highest filled and lowest empty Kohn–Sham levels are given where they lie at the guest, shifted for its images, which can put them outside the gap.", "cells": "The film is modelled by 6 periodic cells, with no surface, which were chosen from 11 for a low energy and a wide gap. First the learned potential PET-MAD-S 1.6 quenched them from the melt at a median rate of about 300 K/ps, with springs to keep hot anions from pairing. r²SCAN, in an earlier build of our DFT code, then aged each by keeping whichever of over 100 local disturbances lowered it, and r²SCAN+rVV10 relaxed it to zero stress. This record uses 2 of them.", "check_against_measurements": "We found no measured energy of solution or charge level to check these against. Ten ions' bonds in silica, two silicate glasses and As₂Se₃ were a mean of 3.7% from those in X-ray absorption, and mostly too long, which missed our mark of 3%. The measured ions have compensating charges nearby, which these lack, and six are in a glass of another composition.", "known_errors": "Cells scatter by a median 0.14 eV, and in 10 trials another seed's first search moved the stablest energy by a mean of 0.15 eV (each about 6% of a typical one), and at worst by 0.65 eV. In cells four times as large, 9 energies at charge +1 moved by a mean of 0.02 eV (about 1%), 16 at +2 by 0.10 eV (2%), and 10 at higher charges by 0.25 eV (5%), and at worst by 0.53 eV. About a tenth of charged sites have a potential that is centred away from the guest, and can be further off. VASP's r²SCAN, at the same structures, differed from 21 energies of solution by a mean of 0.04 eV (1.5%). A search twice as hard found a site over 0.1 eV lower for 16 of 81 charges, and ended that much higher for 3. Real films have rarer and deeper sites, and other defects, than a few small cells do, and their density may differ.", "film_alone": {"atoms_in_a_cell": {"O": 63, "Sc": 42}, "density_g_per_cm3": 3.88, "r²SCAN_permittivity_at_Γ_as_a_median_of_three_cells": {"static": 20.17, "optical": 4.29}, "gap_at_Γ_eV": {"r²SCAN": 4.35, "r²SCAN+rVV10": 4.34, "PBEsol": 3.83, "HSE06": 5.58, "DD-PBE0": 6.14}}, "definitions": "An energy of solution is that of moving one atom from its own crystal (hcp Be, relaxed in each semilocal method on a dense mesh), or from the vacuum, to the lowest site found in a cell. Any electrons go to or from the middle of that method's gap. A real contact sets another Fermi level, and each eV higher adds the charge × 1 eV, so a negative energy needn't mean that the metal dissolves. A charge is the whole cell's, and needn't be the guest's oxidation state. Its images are corrected by Kumagai and Oba's scheme. Charges from 0 to +2 were tried. A learned potential relaxed over 100 starts in a cell, in its voids and its bonds, and at each charge r²SCAN relaxed the lowest few and some others. In cell 1 r²SCAN also started from low sites found there for Fe, Cu and Zn. In cell 2 r²SCAN also started from low sites found there for Cu and Fe. The guest replaces no atom, so a slow reaction with the film could end lower. A charge has values only if r²SCAN leaves no loose electron, hole or spin in the film in at least half of the cells, though the film's own bonds may take up or give a pair of electrons. A level under 0 or over the gap lies in a band. Two of the film's atoms count as bonded up to 0.33 Å over their covalent radii's sum, unless both are Si, Ge, B or P and they share two or more N, O or C neighbours. A bond is listed as broken or made only if their distance also changes by over 0.5 Å, and a metal's contacts with metals, Si or Ge aren't listed.", "stablest_charge_at_mid-gap": {"r²SCAN": "+2", "r²SCAN+rVV10": "+2", "PBEsol": "+2", "HSE06": "+2", "DD-PBE0": "+2"}, "its_mean_energy_of_solution_eV": {"from_its_crystal": {"r²SCAN": -2.69, "r²SCAN+rVV10": -2.74, "PBEsol": -2.61}, "from_the_free_atom": {"r²SCAN": -6.48, "r²SCAN+rVV10": -6.63, "PBEsol": -6.59, "HSE06": -6.63, "DD-PBE0": -6.58}}, "mean_charge_levels_over_the_valence_edge_eV": {"r²SCAN": {"+2/0": 3.76}, "r²SCAN+rVV10": {"+2/0": 3.74}, "PBEsol": {"+2/0": 3.35}, "HSE06": {"+2/0": 4.56}, "DD-PBE0": {"+2/0": 4.83}}, "methods_agree_on": {"the_stablest_charge": true, "the_sign_from_its_crystal": true, "the_sign_from_the_free_atom": true}, "by_charge": {"0": {"mean_from_its_crystal_eV": {"r²SCAN": 0.47, "r²SCAN+rVV10": 0.4, "PBEsol": 0.27}, "mean_from_the_free_atom_eV": {"r²SCAN": -3.32, "r²SCAN+rVV10": -3.48, "PBEsol": -3.71, "HSE06": -3.09, "DD-PBE0": -3.08}, "r²SCAN_lowest_sites": {"cell 1": {"from_its_crystal_eV": 0.42, "film's_bonds_changed": {"broken": {"Sc–O": 9}, "made": {"Sc–O": 9}}, "neighbours_Å": "O 1.59, O 1.61, O 1.61, O 1.62", "guest's_Bader_charge_e": 1.75, "cell's_moment_μB": 0, "atoms_within_3.6_Å_of_the_guest_xyz": "O 0.52 -0.05 1.50; O 0.74 -1.11 -0.90; O -1.58 -0.32 -0.01; O 0.48 1.43 -0.61; Sc -1.24 -1.89 -1.29; Sc 1.98 1.42 0.92; Sc 1.61 0.36 -2.29; Sc -2.15 0.99 1.61; Sc 1.04 -2.07 1.82; Sc -0.92 2.71 -1.25; O 3.00 0.76 -0.79; O -0.57 -1.03 -3.02; O -2.47 2.28 0.02; O 2.78 -1.82 0.73; O -0.84 2.16 2.53; O 0.20 -3.41 0.39; Sc -3.25 0.53 -1.11; Sc 2.02 -2.65 -1.02; Sc 0.25 0.48 3.51"}, "cell 2": {"from_its_crystal_eV": 0.53, "film's_bonds_changed": "none", "neighbours_Å": "O 1.62, O 1.64, O 1.69", "guest's_Bader_charge_e": 1.11, "cell's_moment_μB": 0, "atoms_within_3.6_Å_of_the_guest_xyz": "O -0.27 0.40 -1.55; O -0.90 0.44 1.30; O 1.59 0.14 0.54; Sc 0.76 1.61 1.83; Sc -2.14 -1.18 0.81; Sc 1.89 -1.84 0.28; Sc -0.87 -1.69 -1.89; O -0.26 2.96 0.77; O 0.71 -2.78 -1.16; Sc -2.08 1.25 -2.09; O -3.20 -0.21 -0.72; Sc 1.01 1.75 -2.71; O 2.71 0.85 -1.93; O 0.81 -2.87 1.87"}}}, "+2": {"mean_from_its_crystal_eV": {"r²SCAN": -2.69, "r²SCAN+rVV10": -2.74, "PBEsol": -2.61}, "mean_from_the_free_atom_eV": {"r²SCAN": -6.48, "r²SCAN+rVV10": -6.63, "PBEsol": -6.59, "HSE06": -6.63, "DD-PBE0": -6.58}, "r²SCAN_lowest_sites": {"cell 1": {"from_its_crystal_eV": -2.84, "charge_correction_in_that_eV": 0.35, "film's_bonds_changed": "none", "neighbours_Å": "O 1.58, O 1.63, O 1.65, O 1.66, Sc 2.49", "guest's_Bader_charge_e": 1.75, "cell's_moment_μB": 0, "atoms_within_3.6_Å_of_the_guest_xyz": "O 0.29 -1.56 -0.09; O -1.35 0.75 -0.52; O 0.24 0.51 1.55; O 1.03 0.59 -1.16; Sc 0.04 -0.99 -2.29; Sc -1.32 1.83 1.23; Sc 1.17 -1.31 1.90; Sc 2.09 1.74 0.42; O 0.22 2.82 0.22; Sc -0.14 2.30 -1.68; O 2.77 -0.22 1.18; O -2.89 -1.53 0.48; Sc -3.13 -0.03 -1.22; Sc 1.89 -2.78 -0.61; O -1.88 -0.96 -2.82"}, "cell 2": {"from_its_crystal_eV": -2.53, "charge_correction_in_that_eV": 0.39, "film's_bonds_changed": "none", "neighbours_Å": "O 1.55, O 1.56, O 1.57", "guest's_Bader_charge_e": 1.74, "cell's_moment_μB": 0, "atoms_within_3.6_Å_of_the_guest_xyz": "O 0.12 -0.67 -1.39; O -0.32 -0.81 1.30; O 0.36 1.45 0.47; Sc 1.54 0.34 1.92; Sc -1.63 0.13 -2.17; O -2.30 1.37 -0.72; O 2.60 -1.01 0.90; Sc -1.64 -2.27 0.87; O -2.64 -1.33 -0.68; Sc -1.42 2.75 0.56; Sc 1.57 0.62 -2.67; O -0.21 1.63 -2.78; Sc -1.33 0.10 3.12; Sc -0.33 -2.77 -2.01; Sc 1.75 3.01 0.28; O -2.46 1.52 1.98; Sc -3.46 0.17 0.63; O 3.05 1.58 0.93"}}}}, "charges_with_no_value": {"+1": "In r²SCAN an electron lies in the film, away from the guest, in most or all of the cells."}, "doubts": ["Some of these results are doubtful; see the notes after them."], "notes_on_the_results": {"doubts": ["At charge 0 in cell 1, in r²SCAN, r²SCAN+rVV10, PBEsol, HSE06 and DD-PBE0, an electron lies in the film, away from the guest."]}, "run_times": ["the guest's starting places, by geometry alone, 2 runs: 6 to 8 s each on 4 vCPUs (AMD EPYC 9755).", "relaxations with a learned potential, and not DFT, 12 runs (106 atoms): 5 to 15 s each on one shared H100.", "relaxations at each charge, in r²SCAN at the searches' cutoff, in our DFT code, 2 runs (106 atoms): 36 to 45 s each on one H100.", "relaxations at each charge, in r²SCAN at the searches' cutoff, in our DFT code, 4 runs (106 atoms): 307 to 422 s each on 4 vCPUs (AMD EPYC 9755).", "single points in r²SCAN, then r²SCAN+rVV10, then PBEsol, with the search for lower states, in our DFT code, 6 runs (105 to 106 atoms): 90 to 588 s each on 8 vCPUs (AMD EPYC, AMD EPYC 9755).", "single points in HSE06, then DD-PBE0, with the search for lower states, in our DFT code, 2 runs (105 atoms): 17 to 23 s each on one H200.", "relaxations of the film with the guest taken out, in r²SCAN at the searches' cutoff, in our DFT code, 2 runs (105 atoms): 119 to 319 s each on 4 vCPUs (AMD EPYC 9755).", "single points in r²SCAN, with the search for lower states, in our DFT code (105 atoms): 108 s on 8 vCPUs (AMD EPYC 9755).", "single points in HSE06, then DD-PBE0, with the search for lower states, in our DFT code, 4 runs (106 atoms): 17 to 58 s each on one H100.", "the free atom in r²SCAN, in our DFT code (1 atoms): 161 s on 8 vCPUs (AMD EPYC).", "the free atom in r²SCAN+rVV10, in our DFT code (1 atoms): 165 s on 8 vCPUs (AMD EPYC).", "the free atom in PBEsol, in our DFT code (1 atoms): 28 s on 8 vCPUs (AMD EPYC).", "the free atom in HSE06, in our DFT code (1 atoms): 61 s on 8 vCPUs (AMD EPYC).", "the free atom in DD-PBE0, in our DFT code (1 atoms): 38 s on 8 vCPUs (AMD EPYC 9755).", "the guest's own crystal, relaxed in r²SCAN, in our DFT code (2 atoms): 19 s on 8 vCPUs (AMD EPYC).", "the guest's own crystal, relaxed in r²SCAN+rVV10, in our DFT code (2 atoms): 23 s on 8 vCPUs (AMD EPYC).", "the guest's own crystal, relaxed in PBEsol, in our DFT code (2 atoms): 16 s on 8 vCPUs (AMD EPYC)."]}